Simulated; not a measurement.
{"formula": "Rb3MoF6", "space_group": "P2_1/c", "property": "electric field gradients and quadrupole couplings", "method": {"name": "r²SCAN+U (U = 2.7 eV on Mo)", "program": "dft", "known_error": "In our tests on 74 crystals, none a known magnet or with a U, 83 quadrupole couplings lay typically 10% from the measured ones, but small ones can be far off, and in four salts with nearly degenerate d orbitals Fe's Mössbauer splittings were mostly 1.6 to 3 times too large."}, "notes": ["The gradients are for atoms at rest. Vzz is the tensor's principal value of largest size. A coupling is the size of eQVzz/h, for the isotope's tabulated quadrupole moment Q (Stone, IAEA, INDC(NDS)-0833, 2021). A site's number counts its element's sites in the structure's order.", "The gradients are those of the magnetic state, whose order, uneven filling of the orbitals or slight distortion can give a site a gradient or an asymmetry that the structure's symmetry forbids. Where it makes a site's atoms differ, the largest is given. An NQR line leaves out the hyperfine field of that order, which would split it.", "The remaining notes are on the crystal's structure and ground state.", "The gap in r²SCAN+U may be too narrow, but a U on Mo or W can also open a gap in a crystal that is really a metal.", "r²SCAN+U can choose the wrong magnetic order, or give one to a crystal that really has none."], "caution": "The crystal's structure or ground state is in some doubt; see the notes after the results.", "values": {"sites": {"Rb1": {"Vzz_1e21_V_per_m2": -1.67, "asymmetry": 0.76, "Vzz_axis": "at 40° to its shortest bond (to F)", "isotope": "87Rb", "quadrupole_coupling_size_MHz": 5.4, "highest_NQR_line_MHz": 2.95}, "Rb2": {"Vzz_1e21_V_per_m2": -2.65, "asymmetry": 0.44, "Vzz_axis": "at 68° to its shortest bond (to F)", "isotope": "87Rb", "quadrupole_coupling_size_MHz": 8.55, "highest_NQR_line_MHz": 4.41}, "Mo": {"Vzz_1e21_V_per_m2": 0.55, "asymmetry": 0.34, "isotope": "95Mo", "quadrupole_coupling_size_MHz": 0.291, "highest_NQR_line_MHz": 0.085}, "F1": {"Vzz_1e21_V_per_m2": 6.58, "asymmetry": 0.12}, "F2": {"Vzz_1e21_V_per_m2": 6.78, "asymmetry": 0.13}, "F3": {"Vzz_1e21_V_per_m2": 6.79, "asymmetry": 0.03}}}, "structure": {"cell": {"a": 6.426, "b": 6.676, "c": 11.18, "beta": 125.03}, "sites": [["Rb", "2a", 0, 0, 0], ["Rb", "4e", 0.2335, 0.0501, 0.7487], ["Mo", "2d", 0.5, 0, 0.5], ["F", "4e", 0.1979, 0.1738, 0.4578], ["F", "4e", 0.2745, 0.746, 0.4408], ["F", "4e", 0.3814, 0.0428, 0.2863]], "relaxed_in": "r²SCAN+U (U = 2.7 eV on Mo)", "starting_structure": "a calculated one from the Alexandria database"}, "ground_state": {"method": "r²SCAN+U", "program": "dft", "energy_above_hull_meV_per_atom": 0, "magnetic_order": "ferromagnetic", "kind_of_order_is_decided_in_this_method": false}, "notes_on_the_results": {"notes": ["The remaining notes are on the crystal's structure and ground state.", "The magnetic order is undecided, since the lowest states are too close to rank with confidence.", "The gap depends on the order: in r²SCAN+U and on the same k-points, another state, with opposed spins and no net moment, has a gap that is 0.09 eV wider."]}, "run_times": {"this_property": ["r²SCAN+U single point with electric field gradients (20 atoms, 100 k-points, spin-polarised): 23 s on 16 vCPUs (AMD EPYC)."]}}